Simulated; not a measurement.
{"step": "IrCp(CO)2* + O* → IrCp(CO)* + CO2*", "abbreviations": {"Cp": "cyclopentadienyl, C5H5"}, "face": "Ir(211)", "about": "Part of a network of reactions for the thermal atomic layer deposition of Ir on itself. The slab was cut from the crystal at rev-vdW-DF2's lattice (a = 3.859 Å), and is 8.5 Å thick, with its lowest 50% of atoms held. It has (111) terraces three atoms wide, between (100) steps. In rev-vdW-DF2's tests of this slab with Cl, CO and an adatom, a finer k-mesh than the energies' moved an energy of adsorption by up to 0.008 eV (0.4%), a wider cell (where the site was the same) by 0.009 eV (0.5%), and more held layers by 0.02 eV (1.2%), where the percentages are of those energies' mean size.", "method": "Plane-wave PAW DFT in our DFT code. rev-vdW-DF2 made the structures and vibrations, from starts that learned potentials proposed, and r²SCAN+rVV10, optB88-vdW and RPBE are single points on those structures. optB88-vdW is close kin to rev-vdW-DF2, so their agreement shows little, and RPBE has no dispersion, so it binds large fragments too weakly. A star marks what is adsorbed. Each fragment is alone in its cell on a clean face, where a film that grows is crowded and rough. Energies are electronic, with no zero-point energy unless they say so. The slab is Ir120, with its lowest 60 atoms held, in a cell of 1.82 nm² by 25 Å, with a dipole correction. Its k-mesh is 2×2 shifted for structures and 2×2 shifted for energies, which are extrapolated from a Gaussian smearing of 0.2 eV. Each energy had a search for lower electronic states. rev-vdW-DF2's also tested for a magnet, and the other methods have spin only where it found one. Wavenumbers are with the slab held still, so by the reduced mass the stretch of a bond to one of its atoms is too low, by up to about half where that atom is much the lighter. Reactants and products are each at their lowest found, and apart, from runs that aren't among those timed here. For a metal complex that any cycle doses, a whole silane, H2, O2, O3 and N2O, that is only among the forms in which it lands from the gas. Atoms count as bonded within 1.22 times the sum of their covalent radii plus 0.1 Å, and hollows of different stacking aren't told apart.", "search": "The learned potential PET-MAD began 36 scans and 80 guesses with the bonds half made, and refined the lowest. Another learned potential climbed from 32 copies of the lowest tops. DFT tried 2 of the lowest paths, and a lower one may exist. Moves between sites and conformers are taken to be faster than the step. One calculator jumped between all these structures, which is the likely cause of any warning on its trajectory's energy.", "known_errors": ["Against 15 barriers of small molecules on Ru, Rh, Ir and NiAl, derived from measurements (three are those of functionals that match molecular beams, one of them RPBE), the mean absolute error was 0.41 eV (46% of the mean size) in rev-vdW-DF2, 0.50 (55%) in r²SCAN+rVV10, 0.35 (39%) in optB88-vdW and 0.16 (18%) in RPBE. On average rev-vdW-DF2 put the 7 from the gas 0.56 eV (77%) too low, the 5 splittings on the surface 0.29 eV (31%) too low and the 3 recombinations 0.28 eV (22%) too high. In rev-vdW-DF2, 29 differences between them of over 0.2 eV (0.87 on average) were 58% off, and 86% had the right sign. So rev-vdW-DF2 missed our pass mark (0.2 eV and 25%, with differences under 50% off and 85% right in sign). RPBE met it. Trends between faces are barely tested. No measured case had a halogen, a precursor or a large ligand, or was on Mo or a silicide.", "In all 26 whole reactions that were checked against tabulated enthalpies (of metal halides, carbonyls and RuO₄), all four methods put the way from the gaseous precursor to the film too far uphill, by a mean 1.6 to 1.9 eV a molecule (47% to 57% of the mean size). Their spread doesn't show this error, and how it's shared among the steps is unknown.", "A random 162 steps were searched again on PET-MAD alone, about three times as hard and from another seed. In rev-vdW-DF2 its top was over 0.1 eV lower (about 14% of a typical barrier) in 24, and that much higher in 11. Only 10 of the lower ones were converged saddles that lead to the products, and those were at most 0.5 eV lower.", "As a test of the program alone, VASP made r²SCAN+rVV10 single points on the same structures for 1099 steps of smaller fragments without spin. Its barriers differed from our DFT code's by a mean 0.004 eV (0.6% of their mean size), and by at most 0.03."], "reaction_energy_eV": {"rev-vdW-DF2": 0.54, "r²SCAN+rVV10": 0.54, "optB88-vdW": 0.58, "RPBE": 0.37, "range": "0.21 eV, 41% of their mean size (0.04 eV without RPBE)", "signs": "agree"}, "in_rev-vdW-DF2": {"apart": {"IrCp(CO)2*": "Ir to 5 Ir; C to 1 Ir (×5)", "O*": "O to 2 Ir", "IrCp(CO)*": "Ir to 5 Ir; C to 1 Ir (×5)", "CO2*": "C to 1 Ir; O to 1 Ir"}, "at_the_top": {"bonds_to_the_slab_Å": {"Ir1–Ir(s)": [2.49, 2.71, 2.79], "C6–Ir(s)": [2.17], "C8–Ir(s)": [2.33, 2.48], "C10–Ir(s)": [2.15], "C12–Ir(s)": [2.05], "O16–Ir(s)": [2.05]}, "own_bonds_Å": {"Ir1–C2": 2.19, "Ir1–C4": 2.23, "C2–C4": 1.43, "C4–C6": 1.51, "C6–C8": 1.47, "C2–C10": 1.49, "C8–C10": 1.46, "C12–O13": 1.22, "Ir1–C14": 1.83, "C14–O15": 1.19, "C12–O16": 1.34}, "bader_charge_e": -0.67, "bader_charges_e": {"Ir1": 0.38, "C2": -0.08, "C4": -0.09, "C6": -0.1, "C8": -0.14, "C10": -0.1, "C12": 1.42, "O13": -1.09, "C14": 0.82, "O15": -1.11, "O16": -0.96}, "work_function_eV": {"clean": 5.53, "with_it": 5.22}, "d_band_centre_of_the_bonded_atoms_when_clean_eV": -2.06, "largest_move_of_a_slab_atom_Å": 0.11, "wavenumbers_cm-1": "30 56 71 80 90 101 130 151 177 185 196 263 294 350 368 378 387 433 521 549 585 594 723 732 752 764 779 803 880 884 928 941 944 954 1026 1052 1219 1228 1254 1307 1349 1584 1723 3023 3061 3087 3096 3099", "structure_Å": "Ir1 0.00 0.00 1.21; C2 1.50 0.48 2.73; H3 0.96 1.05 3.50; C4 1.48 -0.94 2.60; H5 0.86 -1.61 3.19; C6 2.84 -1.41 2.13; H7 3.24 -2.27 2.68; C8 3.65 -0.19 1.98; H9 4.74 -0.17 2.12; C10 2.81 0.98 2.22; H11 3.24 1.90 2.62; C12 -1.76 -3.54 1.57; O13 -1.18 -2.70 2.23; C14 -1.61 0.13 2.08; O15 -2.78 0.02 2.26; O16 -1.68 -4.86 1.74; Ir(s) -1.29 0.04 -1.26; Ir(s) 0.58 1.86 -0.67; Ir(s) 1.19 -0.91 -0.78; Ir(s) 3.49 -1.79 0.10; Ir(s) 3.01 0.97 0.07; Ir(s) -3.03 -3.11 0.02; Ir(s) -2.44 -5.77 0.07"}}, "notes": ["Whatever has over nine atoms other than H is in a wider cell than the rest. Each energy is taken against its own cell's clean slab."], "doubts": ["Some of these results are doubtful; see the notes after them."], "notes_on_the_results": {"doubts": ["IrCp(CO)2* has a ring that lies on the slab, and holds its Ir by only one carbon, so it's well on the way to splitting.", "IrCp(CO)2* has a pose 0.35 eV lower in rev-vdW-DF2 that counts as broken, though its Ir–C distance is only 2.79 Å, so its energy depends on where a bond is taken to end.", "IrCp(CO)* has a ring that lies on the slab, and holds its Ir by only one carbon, so it's well on the way to splitting."]}, "run_times": ["a search for a fragment's poses with the learned potential PET-MAD (135 atoms): 1,987 s on 16 vCPUs (AMD EPYC).", "a search for a step's saddles with the learned potential PET-MAD (136 atoms): 8,009 s on 16 vCPUs (Intel Xeon).", "rev-vdW-DF2 search for a saddle and its ends in our DFT code, with the learned potential PET-MAD choosing the steps (136 atoms): 11,063 s on 16 vCPUs (Intel Xeon).", "rev-vdW-DF2 relaxation of a slab in our DFT code (120 atoms): 117 s on 16 vCPUs (AMD EPYC).", "rev-vdW-DF2 single point on a slab in our DFT code, with a search for lower electronic states, 3 runs (120 to 136 atoms): 74 to 1,005 s each on 16 vCPUs (AMD EPYC, Intel Xeon).", "r²SCAN+rVV10 single point on a slab in our DFT code, with a search for lower electronic states, 2 runs (120 to 136 atoms): 261 to 294 s each on 16 vCPUs (AMD EPYC).", "optB88-vdW single point on a slab in our DFT code, with a search for lower electronic states, 2 runs (120 to 136 atoms): 106 to 110 s each on 16 vCPUs (AMD EPYC).", "RPBE single point on a slab in our DFT code, with a search for lower electronic states, 2 runs (120 to 136 atoms): 81 to 187 s each on 16 vCPUs (AMD EPYC, Intel Xeon).", "searches for saddles and their ends with a learned potential, and not DFT (136 atoms): 45 s on one shared H100.", "rev-vdW-DF2 force constants of an adsorbate by finite differences in our DFT code, 3 runs (136 atoms): 1,308 to 4,722 s each on 16 vCPUs (AMD EPYC, Intel Xeon)."]}